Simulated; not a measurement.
{"material": "HfPd₃ on ZnO(0001)", "family": "contacts to zinc oxide and gallium oxide", "design": {"semiconductor": "ZnO", "face": "(0001)", "contact": "HfPd3"}, "name": "HfPd₃ on ZnO(0001)", "semiconductor": "ZnO", "semiconductor_face": "(0001)", "contact": "HfPd3", "contact_structure": "relaxed from COD 1523506", "contact_space_group": "P6_3/mmc", "spin": "none, so any magnetic order is left out", "terminating_element": null, "segregated_element": null, "method": "Periodic cells of alternating semiconductor and contact, each with two interfaces and its own orientation of the contact, which takes the strain. The learned potential PET-MAD chose each cell's endings and arrangement. Our DFT code then relaxed all but the semiconductor's middle in r²SCAN (PAW, 480 eV). A barrier joins r²SCAN's Fermi level to the bulk's HSE06 band edges through the electrostatic potential in that middle, with spin–orbit coupling in the valence edge. It is the named face's, and the interface energy is the mean of that face's and the opposite one's. The interface energy is against the bulk semiconductor and the strained contact, whose strain energy is the learned potential's, at the chemical potentials given, which are in the middle of any range that is left free, and against the pure element for any added atoms. That with no reservoir has each cell at the potentials that favour it least, of those that the two crystals allow. A relaxation has settled once its forces are under 0.12 eV/Å and the next step promises under 0.03 eV, or once they are under 0.35 eV/Å and two steps have gained under 0.03 eV.", "check_against_measurements": {"summary": "This method failed its comparison with measurements on such contacts. Against published electron barriers of 28 contacts on ZnO and β-Ga₂O₃, it was 0.57 eV off (root mean square), and 0.28 eV too low on average. The difference between two contacts was 0.75 eV off, which is worse than the 0.25 eV of predicting none, as it makes barriers vary with the metal far more than measured ones do. Compounds and interface energies are unchecked. That comparison came before the search was made to favour stoichiometric faces, and a rerun of most of its cases was still worse than predicting none. The calculated gaps of ZnO and β-Ga₂O₃ are only 2.50 and 4.19 eV, against a measured 3.35 (as quoted in Allen's thesis, University of Canterbury, 2008) and 4.88 (as quoted by Mock et al., Physical Review B 96, 245205, 2017), so hole barriers are probably too low. So these values are this method's, and aren't known to be a real contact's.", "properties": {}}, "notes": ["on this polar face the barrier is rough, as the potential's slope in the semiconductor's middle is followed in a straight line to the face", "every interface is clean and at 0 K; the search lets the outer 3 to 4 Å of each crystal mix, which for a reactive metal can take up most or all of the contact, as that may be only 11 Å thick", "the search is short and can miss the lowest arrangement, and the barriers have no image lowering or band bending", "the k-mesh is shifted to leave out the zone's centre, so states at a band's very edge aren't sampled; a negative barrier means that the Fermi level lies in the band, and its size is rough", "VASP supplied the band edges' small steps from the k-mesh to the true extrema, and the spin–orbit shift", "in choosing the cells, any more or less O than a stoichiometric face has was priced at whichever end of the semiconductor's range of chemical potentials favours it least", "the search could add or remove outer atoms, so the element that meets the contact needn't be the one that usually ends this face"], "caution": "Some of these results are doubtful; see the notes after them.", "electron_barrier_eV": -0.37, "hole_barrier_eV": 2.87, "hse06_band_gap_eV": 2.5, "interface_energy_J_per_m2": 0.33, "interface_energy_with_no_reservoir_J_per_m2": 1.85, "values_are": "means over the cells", "cells_without_a_result": 0, "barrier_standard_error_eV": 0.27, "barrier_standard_error_is": "from the 0.27 eV by which such a contact's cells usually scatter", "chemical_potentials_against_the_elements_eV": {"Zn": -1.64, "O": -1.64, "Hf": -1.78, "Pd": -0.59}, "cells": [{"contact_face": "(0001)", "contact_strains_percent": [-0.2, -0.2], "area_angstrom2": 27.3, "formula": "Hf10O27Pd24Zn26", "electron_barrier_eV": -0.37, "hole_barrier_eV": 2.87, "interface_energy_J_per_m2": 0.33, "rough_electron_barrier_at_the_opposite_face_eV": 1.76, "depth_of_the_deepest_atom_whose_bonding_differs_from_the_bulks_angstrom": 5.8, "k_mesh": [6, 6, 1], "largest_force_eV_per_angstrom": 0.06, "relaxation_settled": true, "thickest_mixed_layer_angstrom": 2.3, "contact_atoms": 34, "contact_atoms_over_3.6_angstrom_from_the_semiconductors": 24, "structure_from_the_learned_potential": {"lattice_angstrom": [[0.0, 5.61, 0.0], [-4.858, -2.805, 0.0], [1.97, -0.161, 44.632]], "species": ["Pd", "Pd", "Pd", "Hf", "Hf", "Pd", "Pd", "Pd", "O", "Zn", "Hf", "O", "O", "Zn", "Zn", "O", "O", "O", "Zn", "Zn", "Zn", "O", "O", "O", "Zn", "Zn", "Zn", "O", "O", "O", "Zn", "Zn", "Zn", "O", "O", "O", "Zn", "Zn", "Zn", "O", "O", "O", "Zn", "Zn", "Zn", "O", "O", "O", "Zn", "Zn", "Zn", "Zn", "Zn", "O", "O", "O", "Zn", "Hf", "O", "O", "O", "Zn", "Zn", "Hf", "Pd", "Pd", "Pd", "Pd", "Pd", "Pd", "Hf", "Hf", "Pd", "Pd", "Pd", "Pd", "Pd", "Pd", "Hf", "Hf", "Pd", "Pd", "Pd", "Pd", "Pd", "Pd", "Hf"], "cartesian_positions_angstrom": [[-3.413, -1.14, -17.024], [-0.962, 3.054, -17.024], [-0.951, 0.296, -16.988], [-3.411, 1.642, -16.958], [-1.772, -1.126, -14.749], [-4.164, 0.337, -14.694], [-1.726, 1.723, -14.653], [-4.181, -2.468, -14.657], [-1.712, -1.025, -12.692], [-2.693, 2.889, -12.439], [-0.772, 0.602, -12.218], [-1.7, 1.844, -11.044], [-4.093, -2.39, -11.043], [-3.467, 1.54, -9.995], [-4.653, -0.499, -9.983], [-0.003, 1.862, -8.111], [-3.233, 1.876, -8.105], [-1.618, 4.676, -8.102], [-1.624, 2.854, -7.533], [-0.044, -0.018, -7.534], [-3.183, -0.032, -7.486], [-3.244, 0.003, -5.501], [0.006, 0.004, -5.525], [-1.619, 2.8, -5.526], [-0.006, 1.866, -4.923], [-1.612, 4.671, -4.93], [-3.239, 1.876, -4.924], [0.0, 1.87, -2.929], [-1.619, 4.675, -2.929], [-3.239, 1.87, -2.929], [-3.239, 0.0, -2.296], [0.0, 0.0, -2.296], [-1.619, 2.805, -2.296], [-3.239, 0.0, -0.316], [0.0, 0.0, -0.316], [-1.619, 2.805, -0.316], [0.0, 1.87, 0.316], [-1.619, 4.675, 0.316], [-3.239, 1.87, 0.316], [0.0, 1.87, 2.296], [-1.619, 4.675, 2.296], [-3.239, 1.87, 2.296], [-3.239, 0.0, 2.929], [0.0, 0.0, 2.929], [-1.619, 2.805, 2.929], [-3.223, 0.03, 4.958], [-0.0, -0.071, 4.921], [-1.659, 2.83, 4.884], [-0.035, 2.019, 5.535], [-1.675, 4.629, 5.592], [-3.185, 1.872, 5.61], [-0.036, 0.452, 7.188], [-2.221, 0.644, 8.451], [-1.36, 4.605, 7.601], [-3.272, 2.199, 7.646], [-3.699, -0.491, 8.965], [-0.358, 3.422, 8.779], [-3.287, 3.273, 9.551], [-1.619, 2.084, 9.816], [0.059, 4.942, 10.095], [-2.923, -1.585, 11.393], [-1.402, 1.571, 11.738], [0.107, 4.334, 11.901], [-3.026, -1.356, 13.269], [-0.638, 0.116, 13.843], [-3.036, 1.462, 13.804], [-0.597, 2.871, 13.814], [-2.247, 0.091, 16.097], [0.208, 1.506, 16.095], [-2.245, 2.916, 16.058], [0.192, 4.312, 16.194], [-1.429, 1.501, 18.304], [-3.845, 0.077, 18.427], [-1.451, 4.301, 18.421], [-3.842, 2.924, 18.419], [0.188, 1.497, 20.708], [-2.233, 2.894, 20.708], [-2.234, 0.098, 20.711], [0.19, 4.303, 20.73], [-3.053, -1.311, 22.997], [-0.63, 2.884, 23.02], [-3.029, 1.499, 23.015], [-0.63, 0.112, 23.017], [-2.239, 0.096, 25.311], [0.186, 1.492, 25.325], [-2.241, 2.892, 25.327], [0.189, 4.302, 25.308]]}, "structure_relaxed_in_r2scan": {"lattice_angstrom": [[0.0, 5.61, 0.0], [-4.858, -2.805, 0.0], [1.958, -0.181, 44.597]], "species": ["Pd", "Pd", "Pd", "Hf", "Hf", "Pd", "Pd", "Pd", "O", "Zn", "Hf", "O", "O", "Zn", "Zn", "O", "O", "O", "Zn", "Zn", "Zn", "O", "O", "O", "Zn", "Zn", "Zn", "O", "O", "O", "Zn", "Zn", "Zn", "O", "O", "O", "Zn", "Zn", "Zn", "O", "O", "O", "Zn", "Zn", "Zn", "O", "O", "O", "Zn", "Zn", "Zn", "Zn", "Zn", "O", "O", "O", "Zn", "Hf", "O", "O", "O", "Zn", "Zn", "Hf", "Pd", "Pd", "Pd", "Pd", "Pd", "Pd", "Hf", "Hf", "Pd", "Pd", "Pd", "Pd", "Pd", "Pd", "Hf", "Hf", "Pd", "Pd", "Pd", "Pd", "Pd", "Pd", "Hf"], "cartesian_positions_angstrom": [[-3.409, -1.133, -16.998], [-0.948, 3.056, -16.998], [-0.941, 0.298, -16.977], [-3.394, 1.66, -16.928], [-1.767, -1.13, -14.723], [-4.158, 0.338, -14.676], [-1.733, 1.713, -14.646], [-4.177, -2.484, -14.644], [-1.715, -1.042, -12.689], [-2.709, 2.832, -12.466], [-0.768, 0.582, -12.215], [-1.683, 1.836, -11.037], [-4.088, -2.411, -11.031], [-3.42, 1.555, -9.987], [-4.627, -0.557, -9.996], [-0.01, 1.869, -8.133], [-3.244, 1.876, -8.109], [-1.628, 4.683, -8.134], [-1.627, 2.868, -7.536], [-0.058, -0.018, -7.532], [-3.189, -0.032, -7.482], [-3.245, 0.002, -5.508], [0.0, 0.005, -5.533], [-1.622, 2.802, -5.536], [-0.009, 1.869, -4.916], [-1.615, 4.672, -4.919], [-3.242, 1.878, -4.919], [0.0, 1.87, -2.929], [-1.619, 4.675, -2.929], [-3.239, 1.87, -2.929], [-3.239, 0.0, -2.296], [0.0, 0.0, -2.296], [-1.619, 2.805, -2.296], [-3.239, 0.0, -0.316], [0.0, 0.0, -0.316], [-1.619, 2.805, -0.316], [0.0, 1.87, 0.316], [-1.619, 4.675, 0.316], [-3.239, 1.87, 0.316], [0.0, 1.87, 2.296], [-1.619, 4.675, 2.296], [-3.239, 1.87, 2.296], [-3.239, 0.0, 2.929], [0.0, 0.0, 2.929], [-1.619, 2.805, 2.929], [-3.223, 0.031, 4.95], [0.007, -0.058, 4.942], [-1.652, 2.826, 4.876], [-0.03, 2.0, 5.51], [-1.685, 4.618, 5.61], [-3.17, 1.871, 5.63], [-0.054, 0.422, 7.189], [-2.172, 0.673, 8.44], [-1.343, 4.568, 7.593], [-3.286, 2.224, 7.653], [-3.628, -0.457, 9.005], [-0.315, 3.4, 8.757], [-3.274, 3.288, 9.572], [-1.607, 2.116, 9.838], [0.063, 4.949, 10.101], [-2.98, -1.597, 11.448], [-1.385, 1.552, 11.72], [0.089, 4.328, 11.894], [-3.044, -1.347, 13.318], [-0.652, 0.123, 13.82], [-3.038, 1.463, 13.787], [-0.62, 2.866, 13.808], [-2.257, 0.073, 16.102], [0.195, 1.491, 16.1], [-2.254, 2.901, 16.072], [0.187, 4.298, 16.086], [-1.433, 1.49, 18.309], [-3.849, 0.062, 18.412], [-1.458, 4.29, 18.405], [-3.849, 2.908, 18.406], [0.185, 1.488, 20.708], [-2.238, 2.887, 20.707], [-2.239, 0.087, 20.707], [0.188, 4.294, 20.675], [-3.049, -1.314, 22.984], [-0.631, 2.873, 23.012], [-3.023, 1.492, 23.009], [-0.632, 0.111, 23.01], [-2.239, 0.088, 25.308], [0.188, 1.487, 25.32], [-2.241, 2.89, 25.32], [0.188, 4.293, 25.297]]}}], "notes_on_the_results": {"notes": ["in cell 1 one or more of the contact's atoms have at least four O neighbours, as in their oxide, which the mixed layer's thickness can miss; the barrier is that of this reacted interface", "at electron barriers under 0.37 eV the Fermi level is inside r²SCAN's own conduction band, whose electrons may hold the barrier up", "in its cell the two crystals have mixed, so the interface isn't abrupt: the barrier there is that of the mixed layer found, and not of the contact's own crystal and face, and the interface energy includes the heat of that reaction, as far as this thin cell and short search let it go", "the search could add or remove atoms at the chemical potentials given, as if from a reservoir, and the interface energy includes what that gained; had the two crystals been their only source, with pure elements left over, the same cells would give 1.85 J/m², or less if those elements reacted in turn"]}, "run_times": ["structure search with the learned potential PET-MAD (87 atoms): 485 s on 16 vCPUs (AMD EPYC).", "r²SCAN relaxation in our DFT code (87 atoms): 297 s on 16 vCPUs (AMD EPYC).", "r²SCAN single point in our DFT code (87 atoms): 853 s on 16 vCPUs (Intel Xeon)."]}